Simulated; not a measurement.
{"formula": "PtHg2", "space_group": "P4/mmm", "property": "relaxed structure and ground state", "method": {"name": "RPBE", "program": "dft", "in_general": "The crystal is relaxed with density functional theory in a plane-wave PAW code, using RPBE, a GGA functional, with spin. DFT starts from a learned potential's guess (PET-MAD or PET-OMat) where that lies near the starting structure, and from the starting structure too where the guess goes far. A few collinear magnetic orders are tried wherever a moment survives, and the relaxation keeps the starting symmetry unless such an order lowers it. All this is at 0 K, for perfectly ordered crystals, without zero-point energy, spin–orbit coupling, a Hubbard U or long-range dispersion forces."}, "values": {"volume_Å3_per_atom": 23.97, "density_g_per_cm3": 13.77, "formation_energy_eV_per_atom": 0.108, "band_gap_eV": 0.0, "magnetic_order": "none"}, "structure": {"cell": {"a": 4.901, "c": 2.994}, "sites": [["Pt", "1a", 0, 0, 0], ["Hg", "2e", 0, 0.5, 0.5]], "relaxed_in": "RPBE", "starting_structure": "a measured one from the Crystallography Open Database", "before_relaxation": {"space_group": "P4/mmm", "cell": {"a": 4.687, "c": 2.913}, "sites": [["Pt", "1a", 0, 0, 0], ["Hg", "2e", 0, 0.5, 0.5]]}}, "measured": ["Measured at an unlisted temperature: a = 4.687 Å and c = 2.913 Å (Monatshefte für Chemie 84, 211, 1953; COD 1523216). The relaxed volume is 12.4% larger."], "notes_on_the_results": {"notes": ["Relaxed PtHg₂: space group P4/mmm, 3 atoms in the primitive cell, 23.97 Å³ per atom, 13.77 g/cm³", "Neighbours: Pt has 8 Hg at 2.87 Å and 2 Pt at 2.99 Å. Hg has 4 Pt at 2.87 Å and 6 Hg (2 at 2.99 and 4 at 3.47 Å).", "Formation energy: 0.108 eV per atom, from fcc Pt (space group Fm-3m) and fcc Hg (space group Fm-3m, not its usual form).", "Magnetism: no moments. No lower state came from starting with parallel spins.", "Band gap (RPBE): none, so it is a metal. The density of states at the Fermi level, averaged over about 0.1 eV, is 0.34 per eV per atom."]}, "run_times": {"this_calculation": ["RPBE single point, 4 runs (3 atoms): from 2 s (400 k-points, light settings) to 5 s (400 k-points, spin-polarised, light settings) on 4 vCPUs (AMD EPYC), summing to 13 s.", "RPBE relaxation, 2 runs (3 atoms): 11 s (576 k-points, 6 steps) and 26 s (2,940 k-points, 5 steps) on 4 vCPUs (AMD EPYC).", "RPBE single point with band energies (3 atoms, 576 k-points, bands at 284 k-points): 6 s on 4 vCPUs (AMD EPYC).", "Together these used 3.7 vCPU-minutes."]}}